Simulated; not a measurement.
{"formula": "La2Co2Rh3B4", "space_group": "Fmmm", "property": "altermagnetism and spin splitting", "method": {"name": "r²SCAN", "program": "dft", "known_error": "Its classing of a given order agreed with a second analysis for all 137 antiferromagnets in our tests, so it is as sure as the calculated order and structure."}, "notes": ["The remaining notes are on the crystal's structure and ground state.", "r²SCAN puts the magnetic metals Cr, Fe and Co too low in energy beside many of their compounds, so one that has been made can seem unstable, most of all where that element is among its competing phases."], "caution": "The crystal's structure or ground state is in some doubt; see the notes after the results.", "values": {"is_altermagnet": false, "largest_spin_moment_within_a_sphere_μB": 0.24}, "structure": {"cell": {"a": 5.371, "b": 9.936, "c": 10.948}, "sites": [["La", "8i", 0, 0, 0.3537], ["Co", "8f", 0.25, 0.25, 0.25], ["Rh", "4a", 0, 0, 0], ["Rh", "8e", 0.25, 0.25, 0], ["B", "16m", 0, 0.1658, 0.1374]], "relaxed_in": "r²SCAN", "starting_structure": "a calculated one, made by putting other elements into a structure from the Materials Project or the Crystallography Open Database and relaxing it with the learned potential PET-OMat"}, "ground_state": {"method": "r²SCAN", "program": "dft", "energy_above_hull_meV_per_atom": 11, "magnetic_order": "antiferromagnetic", "kind_of_order_is_decided_in_this_method": false}, "notes_on_the_results": {"notes": ["In the calculated order, spins are parallel out to 5.37 Å, and opposed in all of the Co–Co pairs at 5.47 Å and in none at 5.65 Å. The real crystal's pattern can be another.", "It isn't an altermagnet, since a translation takes one spin's atoms to the other's, which makes the two spins' bands the same at every k-point. None of the orders that were searched is one.", "The remaining notes are on the crystal's structure and ground state.", "The magnetic order is undecided, since the lowest states are too close to rank with confidence. DFT often gives a metal weak moments that the real one lacks, so this one's may not be real."]}}